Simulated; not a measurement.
{"formula": "Cu2ZnSnS4", "space_group": "I-4", "property": "Seebeck coefficient against doping and temperature", "of": {"carriers": "electrons"}, "method": {"name": "Boltzmann equation at a constant relaxation time, on r²SCAN's bands with spin–orbit coupling", "program": "The DFT code and BoltzTraP2 26.3.1", "known_error": "In our tests on 18 doped crystals with gaps under 1 eV in r²SCAN, it missed 76 measured coefficients by 24 μV/K in the median, and nine in ten by under 100."}, "notes": ["BoltzTraP2 interpolated the bands from 263 k-points that symmetry leaves distinct, and misses further points near the edges by about 1 meV.", "The undoped values hang on the gap, and the coefficient above all on the assumption that electrons and holes have the same relaxation time. At 300 K they hold only for a perfect crystal, since a real one's defects can outnumber so few carriers. At 300 K the coefficient can be tens of μV/K off, since the sums count no state over 18 kT from the Fermi level.", "Each mass is that of one parabolic band with as many electrons and the same conductivity or Seebeck coefficient. Those are of the electrons alone, and count the undoped crystal's own among them.", "The values without an axis are for grains of all orientations side by side.", "While one sign of carrier conducts, the coefficient depends on how the relaxation time changes with energy, and not on its length. The second set of values has scattering in proportion to the density of states, which in doped crystals missed measurements by more, nearly always falling short, and sometimes had the wrong sign.", "Doping only moves the Fermi level in the static crystal's bands, which is crude at 10²¹ per cm³. Phonon drag and polarons are left out, and whether the crystal can be so doped or so heated isn't calculated.", "The remaining notes are on the crystal's structure and ground state.", "r²SCAN puts Cu's and Ag's filled d levels too high, so such a compound's gap is typically 0.6 to 1.1 eV too narrow, and can close."], "caution": "Some of these results are doubtful; see the notes after them.", "values": {"net_doping_per_cm3": [1e+18, 1e+19, 1e+20, 1e+21], "seebeck_coefficient_microvolt_per_K": {"300 K": [-233, -87, -40, null], "600 K": [-319, -162, -88, null], "900 K": [-197, -224, -137, null]}, "seebeck_coefficient_with_scattering_by_density_of_states_microvolt_per_K": {"300 K": [-172, -39, 27, null], "600 K": [-256, -89, 21, null], "900 K": [-224, -135, -2, null]}, "seebeck_coefficient_by_axis_microvolt_per_K": {"a": {"300 K": [-234, -87, -42, null], "600 K": [-320, -164, -95, null], "900 K": [-206, -230, -148, null]}, "c": {"300 K": [-232, -86, -35, null], "600 K": [-316, -159, -74, null], "900 K": [-180, -210, -112, null]}}, "conductivity_over_relaxation_time_1e18_per_ohm_m_s": {"300 K": [0.19, 1.6, 8.6, null], "600 K": [0.17, 1.4, 8.0, null], "900 K": [0.44, 1.2, 7.0, null]}, "conductivity_over_relaxation_time_by_axis_1e18_per_ohm_m_s": {"a": {"300 K": [0.19, 1.6, 8.8, null], "600 K": [0.17, 1.4, 8.3, null], "900 K": [0.44, 1.2, 7.4, null]}, "c": {"300 K": [0.19, 1.6, 8.1, null], "600 K": [0.17, 1.4, 7.4, null], "900 K": [0.43, 1.1, 6.2, null]}}, "undoped_seebeck_coefficient_microvolt_per_K": {"300 K": -575, "600 K": -266, "900 K": -166}, "undoped_seebeck_coefficient_with_scattering_by_density_of_states_microvolt_per_K": {"300 K": -779, "600 K": -373, "900 K": -237}, "undoped_seebeck_coefficient_by_axis_microvolt_per_K": {"a": {"300 K": -592, "600 K": -270, "900 K": -175}, "c": {"300 K": -543, "600 K": -257, "900 K": -147}}, "undoped_conductivity_over_relaxation_time_1e18_per_ohm_m_s": {"300 K": 0.00015, "600 K": 0.047, "900 K": 0.39}, "undoped_conductivity_over_relaxation_time_by_axis_1e18_per_ohm_m_s": {"a": {"300 K": 0.00015, "600 K": 0.047, "900 K": 0.39}, "c": {"300 K": 0.00016, "600 K": 0.047, "900 K": 0.38}}, "undoped_carriers_of_each_sign_per_cm3": {"300 K": 660000000000000.0, "600 K": 2.5e+17, "900 K": 2.7e+18}, "fermi_level_above_the_conduction_band_bottom_eV": {"300 K": [0.0, 0.11, 0.36, null], "600 K": [-0.06, 0.08, 0.32, null], "900 K": [-0.08, 0.03, 0.27, null]}, "conductivity_mass_in_electron_masses": {"300 K": [0.15, 0.18, 0.33, null], "600 K": [0.18, 0.2, 0.35, null], "900 K": [0.24, 0.26, 0.4, null]}, "seebeck_mass_in_electron_masses": {"300 K": [0.13, 0.14, 0.29, null], "600 K": [0.15, 0.16, 0.33, null], "900 K": [0.19, 0.21, 0.39, null]}, "highest_power_factor_over_relaxation_time_1e10_W_per_m_K2_s": {"300 K": 4.1, "600 K": 13, "900 K": 23}, "doping_at_that_power_factor_per_cm3": {"300 K": 4e+20, "600 K": 5e+20, "900 K": 6e+20}, "seebeck_coefficient_at_that_power_factor_microvolt_per_K": {"300 K": -44, "600 K": -76, "900 K": -98}, "with_a_coefficient_of_at_least_100_microvolt_per_K": {"highest_power_factor_over_relaxation_time_1e10_W_per_m_K2_s": {"300 K": 1.3, "600 K": 4.1, "900 K": 23}, "doping_at_that_power_factor_per_cm3": {"300 K": 4e+18, "600 K": 4e+19, "900 K": 6e+20}, "seebeck_coefficient_at_that_power_factor_microvolt_per_K": {"300 K": -135, "600 K": -100, "900 K": -101}}, "gap_of_these_bands_eV": 0.47}, "structure": {"cell": {"a": 5.414, "c": 10.821}, "sites": [["Cu", "2a", 0, 0, 0], ["Cu", "2c", 0, 0.5, 0.25], ["Zn", "2b", 0, 0, 0.5], ["Sn", "2d", 0, 0.5, 0.75], ["S", "8g", 0.2423, 0.2642, 0.3791]], "relaxed_in": "r²SCAN", "starting_structure": "a measured one from the Crystallography Open Database"}, "ground_state": {"method": "r²SCAN", "program": "dft", "energy_above_hull_meV_per_atom": 2, "magnetic_order": "none"}, "notes_on_the_results": {"notes": ["The undoped crystal's own electrons and holes change the coefficient by 10 μV/K or more up to 10¹⁸ per cm³ at 600 K and up to 10¹⁹ at 900 K, and the second set's often at heavier doping and lower temperature too. Those values hang on the gap, and on giving electrons and holes the same relaxation time. r²SCAN usually makes a gap too narrow. HSE06 gives these bands a gap of 1.32 eV.", "The bands have a gap of 0.47 eV, against a gap of 0.48 eV without spin–orbit coupling.", "Within 0.3 eV of their bottom, the conduction bands have minima at Γ (one valley).", "A null Seebeck coefficient at one doping is where the Fermi level would lie over 0.5 eV beyond the gap, which wasn't calculated.", "The highest power factor is sought among the dopings of 10¹⁷ to 10²¹ per cm³ that give the coefficient the carriers' own sign, and leave the Fermi level within 0.5 eV of the gap. At 300, 600 and 900 K it is still rising at one of those limits. At 300, 600 and 900 K its coefficient is under 100 μV/K in size, so the carriers' own conduction of heat would leave a poor thermoelectric."]}, "run_times": {"this_property": ["r²SCAN+SOC single point with band energies, 4 runs (8 atoms, 128 k-points): from 16 s (bands at 18 k-points) to 82 s (bands at 132 k-points) on 16 vCPUs (AMD EPYC), summing to 2.7 min.", "BoltzTraP2, band interpolation and Boltzmann transport (8 atoms, 12 bands, 263 irreducible k-points): 21 s on 4 vCPUs (AMD EPYC).", "BoltzTraP2, band interpolation and search for valleys (8 atoms, 12 bands, 263 irreducible k-points): 21 s on 4 vCPUs (AMD EPYC).", "Together these used 46 vCPU-minutes."]}}